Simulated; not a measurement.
{"series": "A molecule parts over two of the surface's atoms (the etchant: HCl; the surface: GaN(10-10), with one OH on each top Ga and one H on each top N; the atoms to which its halves are drawn: Ga and OH)", "what_changes": "the proton's relay", "about": "These values are gathered from the members' own records, and the series may have further members that aren't given here. A pair of members is compared in the methods that have both. The methods disagree on it if two put it in opposite orders, each by more than any stated margin, and it's otherwise too close to tell if one is within that margin. Signs are counted likewise. A percentage is null where the mean size is within the margin. Agreement between methods doesn't show that they're right.", "quantities": [{"quantity": "the barrier from the lowest earlier minimum on the surface to the saddle, in eV", "methods_and_checks": ["Plane-wave PAW DFT on slabs in VASP 6.6.1, with no zero-point terms. A learned potential proposed the structures, r²SCAN+rVV10 converged them, and any other method is a single point on those. This sort of step hasn't been checked against measurements. Where 17 saddles from the same search were set against experiments, mostly for small molecules on silicon and metals, r²SCAN+rVV10's energy from the gas was off by 0.38 eV on average (70% of their mean size), and too low in 16. These checks, and any counts of repeated searches, are from calculations in our DFT code, another code. The quickest 26 of 28 steps that were searched afresh in both codes had the same sort of outcome, though in one a search found only a part of the path. Their r²SCAN+rVV10 barriers and other energies differed by a mean 0.018 eV (under 2%), and by at most 0.05 eV but for two reaction energies (0.13 and 0.28 eV), whose searches probably found different products. The other 2 weren't compared. RPBE has no dispersion term, so can put a state that dispersion binds, as it does a large adsorbed molecule, far too high. The methods' agreement is therefore also counted without it."], "members": [{"member": "H₂O", "r²SCAN+rVV10": 0.29, "HSE06-D3(BJ)": 0.29, "rev-vdW-DF2": 0.29, "RPBE": 0.29}, {"member": "none", "note": "Its own record lists a doubt. Its path starts with one bond already parted, for which no saddle was located.", "r²SCAN+rVV10": 0.23, "HSE06-D3(BJ)": 0.23, "rev-vdW-DF2": 0.23, "RPBE": 0.31}], "agreement": {"margin": 0.03, "all methods but RPBE": {"on_each_member's_sign": {"agree": 2, "disagree": 0}, "on_each_pair's_order": {"agree": 1, "disagree": 0}}, "all methods": {"on_each_member's_sign": {"agree": 2, "disagree": 0}, "on_each_pair's_order": {"agree": 0, "disagree": 0, "too_close_to_tell": 1}}, "HSE06-D3(BJ) against r²SCAN+rVV10": {"on_each_member's_sign": {"agree": 2, "disagree": 0}, "on_each_pair's_order": {"agree": 1, "disagree": 0}, "mean_difference": 0.0, "mean_absolute_difference_as_percent_of_the_mean_size": 0.0, "mean_absolute_difference_in_changes_between_members_as_percent_of_their_mean_size": 0.0}, "rev-vdW-DF2 against r²SCAN+rVV10": {"on_each_member's_sign": {"agree": 2, "disagree": 0}, "on_each_pair's_order": {"agree": 1, "disagree": 0}, "mean_difference": 0.0, "mean_absolute_difference_as_percent_of_the_mean_size": 0.0, "mean_absolute_difference_in_changes_between_members_as_percent_of_their_mean_size": 0.0}, "RPBE against r²SCAN+rVV10": {"on_each_member's_sign": {"agree": 2, "disagree": 0}, "on_each_pair's_order": {"agree": 0, "disagree": 0, "too_close_to_tell": 1}, "mean_difference": 0.04, "mean_absolute_difference_as_percent_of_the_mean_size": 15.4, "mean_absolute_difference_in_changes_between_members_as_percent_of_their_mean_size": 133.3}}}, {"quantity": "the largest rise on the whole way from the reactants to the products, any desorption included, in eV", "methods_and_checks": ["Plane-wave PAW DFT on slabs in VASP 6.6.1, with no zero-point terms. A learned potential proposed the structures, r²SCAN+rVV10 converged them, and any other method is a single point on those. This sort of step hasn't been checked against measurements. Where 17 saddles from the same search were set against experiments, mostly for small molecules on silicon and metals, r²SCAN+rVV10's energy from the gas was off by 0.38 eV on average (70% of their mean size), and too low in 16. These checks, and any counts of repeated searches, are from calculations in our DFT code, another code. The quickest 26 of 28 steps that were searched afresh in both codes had the same sort of outcome, though in one a search found only a part of the path. Their r²SCAN+rVV10 barriers and other energies differed by a mean 0.018 eV (under 2%), and by at most 0.05 eV but for two reaction energies (0.13 and 0.28 eV), whose searches probably found different products. The other 2 weren't compared. RPBE has no dispersion term, so can put a state that dispersion binds, as it does a large adsorbed molecule, far too high. The methods' agreement is therefore also counted without it."], "members": [{"member": "H₂O", "note": "It includes the relay's own desorption.", "r²SCAN+rVV10": 0.95, "HSE06-D3(BJ)": 0.86, "rev-vdW-DF2": 0.8, "RPBE": 0.29}, {"member": "none", "note": "Its own record lists a doubt. Its path starts with one bond already parted, for which no saddle was located.", "r²SCAN+rVV10": 0.63, "HSE06-D3(BJ)": 0.58, "rev-vdW-DF2": 0.54, "RPBE": 0.31}], "agreement": {"margin": 0.03, "all methods but RPBE": {"on_each_member's_sign": {"agree": 2, "disagree": 0}, "on_each_pair's_order": {"agree": 1, "disagree": 0}}, "all methods": {"on_each_member's_sign": {"agree": 2, "disagree": 0}, "on_each_pair's_order": {"agree": 0, "disagree": 0, "too_close_to_tell": 1}}, "HSE06-D3(BJ) against r²SCAN+rVV10": {"on_each_member's_sign": {"agree": 2, "disagree": 0}, "on_each_pair's_order": {"agree": 1, "disagree": 0}, "mean_difference": -0.07, "mean_absolute_difference_as_percent_of_the_mean_size": 8.9, "mean_absolute_difference_in_changes_between_members_as_percent_of_their_mean_size": 12.5}, "rev-vdW-DF2 against r²SCAN+rVV10": {"on_each_member's_sign": {"agree": 2, "disagree": 0}, "on_each_pair's_order": {"agree": 1, "disagree": 0}, "mean_difference": -0.12, "mean_absolute_difference_as_percent_of_the_mean_size": 15.2, "mean_absolute_difference_in_changes_between_members_as_percent_of_their_mean_size": 18.7}, "RPBE against r²SCAN+rVV10": {"on_each_member's_sign": {"agree": 2, "disagree": 0}, "on_each_pair's_order": {"agree": 0, "disagree": 0, "too_close_to_tell": 1}, "mean_difference": -0.49, "mean_absolute_difference_as_percent_of_the_mean_size": 62.0, "mean_absolute_difference_in_changes_between_members_as_percent_of_their_mean_size": 106.2}}}, {"quantity": "the saddle's energy from the gas, in eV", "methods_and_checks": ["Plane-wave PAW DFT on slabs in VASP 6.6.1, with no zero-point terms. A learned potential proposed the structures, r²SCAN+rVV10 converged them, and any other method is a single point on those. This sort of step hasn't been checked against measurements. Where 17 saddles from the same search were set against experiments, mostly for small molecules on silicon and metals, r²SCAN+rVV10's energy from the gas was off by 0.38 eV on average (70% of their mean size), and too low in 16. These checks, and any counts of repeated searches, are from calculations in our DFT code, another code. The quickest 26 of 28 steps that were searched afresh in both codes had the same sort of outcome, though in one a search found only a part of the path. Their r²SCAN+rVV10 barriers and other energies differed by a mean 0.018 eV (under 2%), and by at most 0.05 eV but for two reaction energies (0.13 and 0.28 eV), whose searches probably found different products. The other 2 weren't compared. RPBE has no dispersion term, so can put a state that dispersion binds, as it does a large adsorbed molecule, far too high. The methods' agreement is therefore also counted without it."], "members": [{"member": "H₂O", "r²SCAN+rVV10": -1.07, "HSE06-D3(BJ)": -1.02, "rev-vdW-DF2": -0.9, "RPBE": -0.05}, {"member": "none", "note": "Its own record lists a doubt. Its path starts with one bond already parted, for which no saddle was located.", "r²SCAN+rVV10": -0.72, "HSE06-D3(BJ)": -0.7, "rev-vdW-DF2": -0.59, "RPBE": 0.08}], "agreement": {"margin": 0.03, "all methods but RPBE": {"on_each_member's_sign": {"agree": 2, "disagree": 0}, "on_each_pair's_order": {"agree": 1, "disagree": 0}}, "all methods": {"on_each_member's_sign": {"agree": 1, "disagree": 1}, "on_each_pair's_order": {"agree": 1, "disagree": 0}}, "HSE06-D3(BJ) against r²SCAN+rVV10": {"on_each_member's_sign": {"agree": 2, "disagree": 0}, "on_each_pair's_order": {"agree": 1, "disagree": 0}, "mean_difference": 0.035, "mean_absolute_difference_as_percent_of_the_mean_size": 3.9, "mean_absolute_difference_in_changes_between_members_as_percent_of_their_mean_size": 8.6}, "rev-vdW-DF2 against r²SCAN+rVV10": {"on_each_member's_sign": {"agree": 2, "disagree": 0}, "on_each_pair's_order": {"agree": 1, "disagree": 0}, "mean_difference": 0.15, "mean_absolute_difference_as_percent_of_the_mean_size": 16.8, "mean_absolute_difference_in_changes_between_members_as_percent_of_their_mean_size": 11.4}, "RPBE against r²SCAN+rVV10": {"on_each_member's_sign": {"agree": 1, "disagree": 1}, "on_each_pair's_order": {"agree": 1, "disagree": 0}, "mean_difference": 0.91, "mean_absolute_difference_as_percent_of_the_mean_size": 101.7, "mean_absolute_difference_in_changes_between_members_as_percent_of_their_mean_size": 62.9}}}, {"quantity": "the reaction energy, in eV", "methods_and_checks": ["Plane-wave PAW DFT on slabs in VASP 6.6.1, with no zero-point terms. A learned potential proposed the structures, r²SCAN+rVV10 converged them, and any other method is a single point on those. This sort of step hasn't been checked against measurements. Where 17 saddles from the same search were set against experiments, mostly for small molecules on silicon and metals, r²SCAN+rVV10's energy from the gas was off by 0.38 eV on average (70% of their mean size), and too low in 16. These checks, and any counts of repeated searches, are from calculations in our DFT code, another code. The quickest 26 of 28 steps that were searched afresh in both codes had the same sort of outcome, though in one a search found only a part of the path. Their r²SCAN+rVV10 barriers and other energies differed by a mean 0.018 eV (under 2%), and by at most 0.05 eV but for two reaction energies (0.13 and 0.28 eV), whose searches probably found different products. The other 2 weren't compared. RPBE has no dispersion term, so can put a state that dispersion binds, as it does a large adsorbed molecule, far too high. The methods' agreement is therefore also counted without it. A relay comes back unchanged, so it can't change this energy. Any differences here only show which forms of the surface and the product each case's search found."], "members": [{"member": "H₂O", "r²SCAN+rVV10": -0.58, "HSE06-D3(BJ)": -0.66, "rev-vdW-DF2": -0.54, "RPBE": -0.46}, {"member": "none", "note": "Its own record lists a doubt.", "r²SCAN+rVV10": -0.58, "HSE06-D3(BJ)": -0.67, "rev-vdW-DF2": -0.54, "RPBE": -0.45}], "agreement": {"margin": 0.03, "all methods but RPBE": {"on_each_member's_sign": {"agree": 2, "disagree": 0}, "on_each_pair's_order": {"agree": 0, "disagree": 0, "too_close_to_tell": 1}}, "all methods": {"on_each_member's_sign": {"agree": 2, "disagree": 0}, "on_each_pair's_order": {"agree": 0, "disagree": 0, "too_close_to_tell": 1}}, "HSE06-D3(BJ) against r²SCAN+rVV10": {"on_each_member's_sign": {"agree": 2, "disagree": 0}, "on_each_pair's_order": {"agree": 0, "disagree": 0, "too_close_to_tell": 1}, "mean_difference": -0.085, "mean_absolute_difference_as_percent_of_the_mean_size": 14.7, "mean_absolute_difference_in_changes_between_members_as_percent_of_their_mean_size": null}, "rev-vdW-DF2 against r²SCAN+rVV10": {"on_each_member's_sign": {"agree": 2, "disagree": 0}, "on_each_pair's_order": {"agree": 0, "disagree": 0, "too_close_to_tell": 1}, "mean_difference": 0.04, "mean_absolute_difference_as_percent_of_the_mean_size": 6.9, "mean_absolute_difference_in_changes_between_members_as_percent_of_their_mean_size": null}, "RPBE against r²SCAN+rVV10": {"on_each_member's_sign": {"agree": 2, "disagree": 0}, "on_each_pair's_order": {"agree": 0, "disagree": 0, "too_close_to_tell": 1}, "mean_difference": 0.125, "mean_absolute_difference_as_percent_of_the_mean_size": 21.6, "mean_absolute_difference_in_changes_between_members_as_percent_of_their_mean_size": null}}}]}